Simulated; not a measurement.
{"formula": "Pd8In2Te", "space_group": "P4/mmm", "property": "band gap", "method": {"name": "HSE06, without phonons or spin–orbit coupling, but for the values that name the coupling", "program": "dft", "known_error": "In our tests HSE06 closed several narrow gaps, of up to 0.3 eV, and an optical one of 0.75 eV. A zero can also be false where the real crystal has a lower symmetry."}, "notes": ["The calculation keeps the crystal's symmetry, so it could miss a gap that needs orbitals or charges to order, or atoms to pair."], "values": {"band_gap_eV": 0.0, "band_gap_with_spin_orbit_eV": 0.0}, "structure": {"cell": {"a": 4.056, "c": 11.309}, "sites": [["Pd", "2e", 0, 0.5, 0.5], ["Pd", "2g", 0, 0, 0.3267], ["Pd", "4i", 0, 0.5, 0.1535], ["In", "2h", 0.5, 0.5, 0.3293], ["Te", "1a", 0, 0, 0]], "relaxed_in": "r²SCAN", "starting_structure": "a calculated one, made by putting other elements into a structure from the Materials Project or the Crystallography Open Database and relaxing it with the learned potential PET-OMat"}, "ground_state": {"method": "r²SCAN", "program": "dft", "energy_above_hull_meV_per_atom": 0, "band_gap_eV": 0.0, "band_gap_with_spin_orbit_eV": 0.0, "magnetic_order": "none"}, "notes_on_the_results": {"notes": ["When HSE06 is made self-consistent with spin–orbit coupling, there is still no gap."]}, "run_times": {"this_property": ["HSE06 single point with band energies (11 atoms, 147 k-points, bands at 10 k-points): 46 s on 16 vCPUs (AMD EPYC).", "HSE06 single point (11 atoms, 147 k-points): 32 s on 16 vCPUs (AMD EPYC).", "r²SCAN+SOC single point with band energies (11 atoms, 128 k-points, with a search for the band edges over many further k-points): 25 s on 16 vCPUs (AMD EPYC).", "HSE06+SOC single point with band energies (11 atoms, 147 k-points, bands at 2 k-points): 3.4 min on 32 vCPUs (AMD EPYC).", "Together these used 2.3 vCPU-hours."]}}